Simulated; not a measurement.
{"step": "Mo(NH2)Br4* → Mo(HBr)(NH)Br3*", "face": "β-Mo₂N(001)", "about": "Part of a network of reactions for the thermal atomic layer deposition of Mo2N on itself. The slab was cut from the crystal at rev-vdW-DF2's lattice (a = 4.244, c = 7.987 Å), and is 10.3 Å thick, with its lowest 67% of atoms held and Mo and N outermost. In rev-vdW-DF2 it had the lowest surface energy of 12 endings with the film's own formula, of 8 low-index faces that aren't polar, each in its smallest cell. In rev-vdW-DF2's tests of this slab with Cl, CO and an adatom, a finer k-mesh than the energies' moved an energy of adsorption by up to 0.03 eV (1.3%), a wider cell (where the site was the same) by 0.01 eV (0.4%), and more held layers by 0.01 eV (0.6%), where the percentages are of those energies' mean size. In rev-vdW-DF2 3.5% of the bulk crystal's phonon modes are imaginary, down to 125i cm⁻¹, so it may distort, though this slab didn't. By that functional's static energies this ending would take up more N wherever the film is stable, so a lone fragment here binds to a face that would probably be partly covered. Vibrations are taken on a rigid slab, so by the reduced mass the stretch of a bond to one of its N, other than H's, can be a quarter or more too low. The film is taken to be this form of the crystal, though it may grow in another, or be amorphous.", "method": "Plane-wave PAW DFT in our DFT code. rev-vdW-DF2 made the structures and vibrations, from starts that learned potentials proposed, and r²SCAN+rVV10, optB88-vdW and RPBE are single points on those structures. optB88-vdW is close kin to rev-vdW-DF2, so their agreement shows little, and RPBE has no dispersion, so it binds large fragments too weakly. A star marks what is adsorbed. Each fragment is alone in its cell on a clean face, where a film that grows is crowded and rough. Energies are electronic, with no zero-point energy unless they say so. The slab is Mo72N36, with its lowest 72 atoms held, in a cell of 1.08 nm² by 27.5 Å, with a dipole correction. Its k-mesh is 2×2 shifted for structures and 3×3 shifted for energies, which are extrapolated from a Gaussian smearing of 0.2 eV. Each energy had a search for lower electronic states. rev-vdW-DF2's also tested for a magnet, and the other methods have spin only where it found one. Wavenumbers are with the slab held still, so by the reduced mass the stretch of a bond to one of its atoms is too low, by up to about half where that atom is much the lighter. Reactants and products are each at their lowest found, and apart, from runs that aren't among those timed here. Atoms count as bonded within 1.22 times the sum of their covalent radii plus 0.1 Å, and hollows of different stacking aren't told apart.", "search": "The learned potential PET-MAD began 18 scans and 40 guesses with the bonds half made, and refined the lowest, which it also tried at 24 other places. Another learned potential climbed from 32 copies of the lowest tops. DFT tried 3 of the lowest paths, and a lower one may exist. Moves between sites and conformers are taken to be faster than the step. One calculator jumped between all these structures, which is the likely cause of any warning on its trajectory's energy.", "known_errors": ["Against 15 barriers of small molecules on Ru, Rh, Ir and NiAl, derived from measurements (three are those of functionals that match molecular beams, one of them RPBE), the mean absolute error was 0.41 eV (46% of the mean size) in rev-vdW-DF2, 0.50 (55%) in r²SCAN+rVV10, 0.35 (39%) in optB88-vdW and 0.16 (18%) in RPBE. On average rev-vdW-DF2 put the 7 from the gas 0.56 eV (77%) too low, the 5 splittings on the surface 0.29 eV (31%) too low and the 3 recombinations 0.28 eV (22%) too high. In rev-vdW-DF2, 29 differences between them of over 0.2 eV (0.87 on average) were 58% off, and 86% had the right sign. So rev-vdW-DF2 missed our pass mark (0.2 eV and 25%, with differences under 50% off and 85% right in sign). RPBE met it. Trends between faces are barely tested. No measured case had a halogen, a precursor or a large ligand, or was on Mo or a silicide.", "In all 26 whole reactions that were checked against tabulated enthalpies (of metal halides, carbonyls and RuO₄), all four methods put the way from the gaseous precursor to the film too far uphill, by a mean 1.6 to 1.9 eV a molecule (47% to 57% of the mean size). Their spread doesn't show this error, and how it's shared among the steps is unknown.", "A random 162 steps were searched again on PET-MAD alone, about three times as hard and from another seed. In rev-vdW-DF2 its top was over 0.1 eV lower (about 14% of a typical barrier) in 24, and that much higher in 11. Only 10 of the lower ones were converged saddles that lead to the products, and those were at most 0.5 eV lower.", "As a test of the program alone, VASP made r²SCAN+rVV10 single points on the same structures for 1099 steps of smaller fragments without spin. Its barriers differed from our DFT code's by a mean 0.004 eV (0.6% of their mean size), and by at most 0.03."], "outcome": "The top is a saddle that was converged on DFT's forces, with a negative curvature along its mode. DFT relaxations from its two sides gave the structures before and after it. Those could stop at 0.05 eV/Å, so either may be a shelf and no true minimum.", "top_above_the_reactants_eV": {"rev-vdW-DF2": 1.69, "r²SCAN+rVV10": 2.07, "optB88-vdW": 1.74, "RPBE": 1.73, "range": "0.38 eV, 21% of their mean size (0.38 eV without RPBE)"}, "reaction_energy_eV": {"rev-vdW-DF2": 1.43, "r²SCAN+rVV10": 1.79, "optB88-vdW": 1.45, "RPBE": 1.43, "range": "0.36 eV, 24% of their mean size (0.36 eV without RPBE)", "signs": "agree"}, "rates": {"about": "By transition-state theory, at kT/h over the highest in free energy of the top and the two sides, with no tunnelling, diffusion or count of equivalent paths. Where two fragments meet, a constant is per site, and is to be multiplied by both coverages. The adsorbate's atoms vibrate harmonically on a rigid slab, with imaginary modes and those under 50 cm⁻¹ raised to that, which understates the entropy of what is loosely bound.", "°C": [200, 300, 400], "forward": {"rev-vdW-DF2_zero_point_change_to_the_top_eV": -0.22, "rev-vdW-DF2_prefactor_over_the_top_at_300_°C_per_s": "1.7e+13", "log10_rate_constant_per_s": {"rev-vdW-DF2": [-2.6, 0.2, 2.2], "r²SCAN+rVV10": [-6.6, -3.1, -0.6], "optB88-vdW": [-3.1, -0.2, 1.9], "RPBE": [-3.0, -0.1, 2.0], "range": [4.0, 3.3, 2.8], "range_without_RPBE": [4.0, 3.3, 2.8]}}, "backward": {"rev-vdW-DF2_zero_point_change_to_the_top_eV": -0.05, "rev-vdW-DF2_prefactor_over_the_top_at_300_°C_per_s": "1.6e+12", "log10_rate_constant_per_s": {"rev-vdW-DF2": [9.9, 10.3, 10.6], "r²SCAN+rVV10": [9.7, 10.1, 10.5], "optB88-vdW": [9.6, 10.1, 10.4], "RPBE": [9.5, 10.0, 10.3], "range": [0.4, 0.3, 0.3], "range_without_RPBE": [0.3, 0.2, 0.2]}}}, "in_rev-vdW-DF2": {"apart": {"Mo(NH2)Br4*": "Mo to 4 Mo; Br to 1 Mo (×3); N to 1 Mo", "Mo(HBr)(NH)Br3*": "Mo to 4 Mo; Br to 1 Mo (×3); N to 1 Mo"}, "along_the_path": {"before": {"eV_against_the_top_on_the_structures_mesh": -1.63, "parting_N6–H8_Å": 1.03, "forming_Br3–H8_Å": 3.21, "bonded": "Mo to 4 Mo; Br to 1 Mo (×3); N to 1 Mo"}, "top": {"eV_against_the_top_on_the_structures_mesh": 0.0, "parting_N6–H8_Å": 1.73, "forming_Br3–H8_Å": 1.53, "bonded": "Mo to 4 Mo; Br to 1 Mo (×3); N to 1 Mo"}, "after": {"eV_against_the_top_on_the_structures_mesh": -0.25, "parting_N6–H8_Å": 3.63, "forming_Br3–H8_Å": 1.45, "bonded": "Mo to 4 Mo; Br to 1 Mo (×3); N to 1 Mo"}}, "at_the_top": {"bonds_to_the_slab_Å": {"Mo1–Mo(s)": [2.84, 2.88, 2.9, 3.02], "Br2–Mo(s)": [2.59], "Br4–Mo(s)": [2.58], "Br5–Mo(s)": [2.61], "N6–Mo(s)": [2.03]}, "own_bonds_Å": {"Mo1–Br2": 2.63, "Mo1–Br3": 2.9, "Mo1–Br4": 2.65, "Mo1–Br5": 2.63, "Mo1–N6": 1.95, "N6–H7": 1.03, "Br3–H8": 1.53}, "bader_charge_e": -1.21, "bader_charges_e": {"Mo1": 1.04, "Br2": -0.48, "Br3": -0.25, "Br4": -0.48, "Br5": -0.5, "N6": -1.14, "H7": 0.36, "H8": 0.23}, "work_function_eV": {"clean": 4.15, "with_it": 4.37}, "d_band_centre_of_the_bonded_atoms_when_clean_eV": -0.3, "largest_move_of_a_slab_atom_Å": 0.14, "wavenumbers_cm-1": "219i 38 44 56 66 80 97 100 120 137 150 156 166 170 200 213 272 405 484 561 636 903 1596 3308", "structure_Å": "Mo1 0.00 0.00 1.83; Br2 -1.77 1.88 2.33; Br3 -0.40 -0.57 4.65; Br4 1.90 -1.78 2.29; Br5 1.82 1.83 2.34; N6 -1.45 -1.31 1.82; H7 -2.35 -1.34 2.32; H8 -0.83 -1.39 3.43; Mo(s) -1.42 -1.37 -0.21; Mo(s) 1.55 1.56 -0.24; Mo(s) -1.37 1.54 -0.21; Mo(s) 1.49 -1.36 -0.22"}}, "doubts": ["Some of these results are doubtful; see the notes after them."], "notes_on_the_results": {"doubts": ["Mo(NH2)Br4* has a moment in r²SCAN+rVV10 that differs from rev-vdW-DF2's by over 2 μB, so that energy may include the slab's own magnetism."]}, "run_times": ["a search for a fragment's poses with the learned potential PET-MAD (116 atoms): 694 s on 16 vCPUs (AMD EPYC).", "a search for a step's saddles with the learned potential PET-MAD (116 atoms): 2,344 s on 16 vCPUs (Intel Xeon).", "rev-vdW-DF2 search for a saddle and its ends in our DFT code, with the learned potential PET-MAD choosing the steps, 2 runs (116 atoms): 2,147 to 5,429 s each on 16 vCPUs (AMD EPYC, Intel Xeon).", "rev-vdW-DF2 relaxation of a slab in our DFT code (108 atoms): 56 s on 16 vCPUs (AMD EPYC).", "rev-vdW-DF2 single point on a slab in our DFT code, with a search for lower electronic states, 3 runs (108 to 116 atoms): 31 to 1,487 s each on 16 vCPUs (AMD EPYC, Intel Xeon).", "r²SCAN+rVV10 single point on a slab in our DFT code, with a search for lower electronic states, 2 runs (108 to 116 atoms): 227 to 404 s each on 16 vCPUs (AMD EPYC, Intel Xeon).", "optB88-vdW single point on a slab in our DFT code, with a search for lower electronic states, 2 runs (108 to 116 atoms): 95 to 257 s each on 16 vCPUs (Intel Xeon).", "RPBE single point on a slab in our DFT code, with a search for lower electronic states, 2 runs (108 to 116 atoms): 93 to 122 s each on 16 vCPUs (Intel Xeon).", "searches for saddles and their ends with a learned potential, and not DFT (116 atoms): 43 s on one shared H100.", "rev-vdW-DF2 force constants of an adsorbate by finite differences in our DFT code, 2 runs (116 atoms): 651 to 852 s each on 16 vCPUs (AMD EPYC, Intel Xeon)."]}